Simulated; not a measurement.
{"what": "The passage of one Ni atom through monolayer 1T-PtSe₂ with two Se vacancies, one in each face and as close as they can be.", "series": ["Metals through monolayer 1T-PtSe₂ with two Se vacancies, one in each face and as close as they can be (the metal changes)", "Ni through openings in monolayer 1T-PtSe₂ (the opening changes)", "Ni through sheets with two chalcogen vacancies, one in each face and as close as they can be (the sheet changes)"], "method": "Plane-wave PAW DFT in our DFT code, with a smooth cutoff about 570 eV, Gaussian smearing of 0.01 eV, a dipole correction and a search for lower electronic states at each minimum and top. Structures, and every value that names no other method, are from r²SCAN+rVV10 on Γ alone, at its own lattice constant. The values of HSE06+rVV10, rev-vdW-DF2, RPBE are single points at those structures, and not their own minima or saddles. HSE06's rVV10 has our DFT code's own fitted damping. RPBE has no dispersion. Each value under energies includes the change that r²SCAN+rVV10 gave on a Γ-centred 3×3 k-mesh. The periodic cell is neutral, with one guest, and the sheet free-standing, with no substrate, metal film or field. Energies are static, with no zero-point or thermal terms, and with collinear spin and no spin–orbit coupling.", "search": "The learned potential PET-MAD-S 1.6 proposed the structures: it dropped the atom on up to ten spots of each face (or of one, where they're alike) and put it at 16 random places in the sheet, all within 3.4 Å of the defect's middle, and relaxed 15 ways through, of which 3 had their minima relaxed in DFT. The minima and tops given here were then relaxed in r²SCAN+rVV10, with every atom free and the cell fixed, the tops by a climbing elastic band. The atom was also dropped into the widest channel in r²SCAN+rVV10 itself. The path is the lowest over all those hops, which may be joined through copies by symmetry. Hops that looked far lower than the highest weren't climbed. No path was tried on which the atom stays behind in place of one of the sheet's, so a lower route may exist.", "lab_check": "The barriers are unchecked, as we found no measured one for a metal's passage through a known opening. Against related measurements, mostly on supported sheets or bulk crystals, r²SCAN+rVV10 missed two of our marks. Taking a top under the free atom's energy plus 0.3 eV as passable, it gave 4 of 5 reported outcomes (3 of them inferred with DFT's help), but not the only one that was blocked, Au at bilayer silica. For K on graphene it gave a binding 46% (0.46 eV) stronger, and a height just over 7% lower, than those on graphite, against marks of 25% and 7%. It met our marks on 6 bond lengths in graphene's holes (1.2% off on average; 4 are EXAFS fits of N-doped carbon powders) and on adatoms' sites and magnetism (5 of 6 right, but not Co's site).", "known_errors": "The search can miss a lower path or minimum. A second one, with other random starts and twice the effort, moved 5 of 58 random cases' barriers by over 0.1 eV: one down by 0.4 eV (53%), and four up by 8 to 14%. Another learned potential led DFT to a barrier over 0.1 eV lower in 2 of 27 (by 4 to 5%), and to such a deeper minimum in 1 of 28 (by 7% of its binding). Cells about twice as large moved 10 barriers by 0.05 eV on average (1.5% of their mean, but 45% of the smallest), and their binding energies by up to 7%, though the cases that depend most on the k-mesh weren't among them. In 4 cases VASP, on the same structures, differed by up to 0.02 eV in the barrier (at most 8%) and up to 0.13 eV in the binding energy (29% of that one).", "definitions": "A minimum counts if the guest has pulled none of the sheet's atoms from its place and lies within 4.2 Å of the defect's axis, or else only where no other was found. A landing is the lowest such one that an atom dropped from that side relaxed into, which can lie within the sheet, or at which the proposed paths stopped at over 1.8 Å from the middle on that side, if the way from there has the same top. A barrier is the path's top over that landing, so it leaves out the energy to get away again afterwards. The binding energy is the free atom's and the empty sheet's, less that of the deepest minimum that counts, which needn't lie on the path. A height is over the sheet's middle plane, as that lies about the atom. The solid metal is fcc Ni.", "empty_sheet": {"cell": "Pt16Se30", "unstrained_lattice_constant_A": 3.684, "faces_are_alike": true, "widest_straight_channel_radius_to_the_nuclei_A": 2.01, "cell_moment_muB": {"r²SCAN+rVV10": 0.0, "HSE06+rVV10": 0.0, "rev-vdW-DF2": 0.0, "RPBE": 0.0}, "highest_filled_and_lowest_empty_level_from_the_upper_vacuum_eV": {"r²SCAN+rVV10": [-5.62, -4.86], "HSE06+rVV10": [-5.77, -4.76]}, "about": "This is the lowest form that was found from starts near the plain cut. One whose atoms have hopped to other sites could be lower.", "largest_move_as_the_opening_relaxed_A": 0.13}, "free_atom_moment_muB": {"r²SCAN+rVV10": 2.0, "HSE06+rVV10": 2.0, "rev-vdW-DF2": 2.0, "RPBE": 2.0}, "energies": {"barrier_from_above_eV": {"r²SCAN+rVV10": 1.12, "HSE06+rVV10": 0.96, "rev-vdW-DF2": 1.04, "RPBE": 0.98}, "binding_energy_eV": {"r²SCAN+rVV10": 4.68, "HSE06+rVV10": 4.04, "rev-vdW-DF2": 4.66, "RPBE": 3.81}, "top_over_the_free_atom_eV": {"r²SCAN+rVV10": -3.56, "HSE06+rVV10": -3.08, "rev-vdW-DF2": -3.62, "RPBE": -2.83}, "deepest_minimum_over_the_solid_metal_eV": {"r²SCAN+rVV10": 0.16}, "top_over_the_solid_metal_eV": {"r²SCAN+rVV10": 1.29}}, "agreement": {"barrier_from_above": "The 4 functionals span 0.16 eV (14% of r²SCAN+rVV10's value), and agree on the sign.", "binding_energy": "The 4 functionals span 0.87 eV (19% of r²SCAN+rVV10's value), and agree on the sign.", "top_over_the_free_atom": "The 4 functionals span 0.79 eV (22% of r²SCAN+rVV10's value), and agree on the sign."}, "rates": {"about": "log₁₀ of the passages a second of an atom at the upper landing, by Arrhenius's law with an assumed, and not calculated, attempt frequency of 10¹³ per second. It leaves out getting away on the far side, and the atom's leaving by easier ways.", "at_100_C": {"r²SCAN+rVV10": -2.1, "HSE06+rVV10": 0.0, "rev-vdW-DF2": -1.0, "RPBE": -0.2, "spread_in_decades": 2.2}, "at_400_C": {"r²SCAN+rVV10": 4.6, "HSE06+rVV10": 5.8, "rev-vdW-DF2": 5.2, "RPBE": 5.7, "spread_in_decades": 1.2}}, "landing_from_above": {"height_A": 1.23, "nearest_neighbours_A": {"Pt": [2.4, 2.41, 2.41]}, "guest_hirshfeld_moment_muB": 0.54, "guest_bader_charge_e": 0.36, "largest_move_of_a_sheet_atom_A": 0.09, "cell_moment_muB": {"r²SCAN+rVV10": 0.0, "HSE06+rVV10": 0.0, "rev-vdW-DF2": 0.0, "RPBE": 0.0}, "highest_filled_and_lowest_empty_level_from_the_upper_vacuum_eV": {"r²SCAN+rVV10": [-5.51, -4.74], "HSE06+rVV10": [-5.7, -4.63]}}, "top_of_the_path": {"height_A": 1.38, "nearest_neighbours_A": {"Pt": [2.41, 2.41], "Se": [2.44, 2.44]}, "guest_hirshfeld_moment_muB": 0.43, "guest_bader_charge_e": 0.34, "largest_move_of_a_sheet_atom_A": 0.2, "cell_moment_muB": {"r²SCAN+rVV10": 0.0, "HSE06+rVV10": 2.0, "rev-vdW-DF2": 0.0, "RPBE": 0.0}, "highest_filled_and_lowest_empty_level_from_the_upper_vacuum_eV": {"r²SCAN+rVV10": [-5.13, -4.65], "HSE06+rVV10": [-5.18, -4.5]}, "energy_of_bending_the_sheet_alone_eV": 0.25}, "path": {"about": "From above to below, in r²SCAN+rVV10, without the finer mesh. Energies count from the landing from above, and the images' include the smearing's entropy.", "steps": [{"minimum_eV": 0.0, "height_A": 1.23, "nearest_neighbours_A": {"Pt": [2.4, 2.41, 2.41]}}, {"hop": "climbed", "top_eV": 1.08, "images_height_A": [1.23, 1.38, 1.38, 0.89, 0.26, -0.24, -0.86, -1.23], "images_eV": [0.0, 0.62, 1.08, 0.95, 0.78, 0.8, 0.39, 0.0], "images_cell_moment_muB": [0.0, 0.0, 0.0, 0.0, 0.0, 0.0, 0.0, 0.0]}, {"minimum_eV": 0.0, "height_A": -1.23, "nearest_neighbours_A": {"Pt": [2.4, 2.41, 2.41]}}], "crosses_this_far_from_the_axis_A": 0.9, "higher_paths_tops_eV": [1.27, 1.27]}, "structures": {"about": "Cartesian positions in Å, from r²SCAN+rVV10, of the guest and of 24 of the sheet's atoms about its way.", "cell": [[14.737, 0.0, 0.0], [-7.368, 12.763, 0.0], [0.0, 0.0, 17.0]], "empty": ["Pt -0.85 1.48 0.00", "Pt -2.74 4.75 0.00", "Se -0.89 3.64 1.27", "Se -2.71 2.59 -1.27", "Pt 2.74 -4.75 0.00", "Pt 0.85 -1.48 0.00", "Se 2.71 -2.59 1.27", "Se 0.89 -3.64 -1.27", "Pt 2.72 1.57 -0.09", "Se 4.52 0.53 1.29", "Se 2.66 -0.51 -1.37", "Pt 0.90 4.73 -0.05", "Se 2.72 3.66 1.29", "Se 0.89 2.56 -1.37", "Pt 4.55 -1.58 -0.05", "Se 4.64 2.68 -1.32", "Se -4.64 -2.68 1.32", "Pt -4.55 1.58 0.05", "Se -2.66 0.51 1.37", "Se -4.52 -0.53 -1.29", "Pt -0.90 -4.73 0.05", "Pt -2.72 -1.57 0.09", "Se -0.89 -2.56 1.37", "Se -2.72 -3.66 -1.29"], "landing_from_above": ["Ni 0.97 0.56 1.20", "Pt -0.88 1.53 0.00", "Pt -2.75 4.76 0.00", "Se -0.90 3.68 1.28", "Se -2.78 2.63 -1.31", "Pt 2.75 -4.77 0.00", "Pt 0.88 -1.52 0.00", "Se 2.74 -2.62 1.27", "Se 0.89 -3.72 -1.31", "Pt 2.73 1.57 -0.08", "Se 4.53 0.52 1.30", "Se 2.68 -0.53 -1.38", "Pt 0.90 4.75 -0.05", "Se 2.71 3.66 1.30", "Se 0.88 2.59 -1.38", "Pt 4.56 -1.59 -0.05", "Se 4.67 2.70 -1.34", "Se -4.64 -2.68 1.33", "Pt -4.57 1.59 0.05", "Se -2.68 0.53 1.36", "Se -4.53 -0.52 -1.28", "Pt -0.91 -4.75 0.05", "Pt -2.72 -1.57 0.09", "Se -0.88 -2.58 1.36", "Se -2.72 -3.66 -1.28"], "top_of_the_path": ["Ni -0.32 -0.18 1.40", "Pt -0.94 1.66 -0.02", "Pt -2.76 4.79 -0.01", "Se -0.91 3.75 1.31", "Se -2.82 2.69 -1.37", "Pt 2.76 -4.78 -0.01", "Pt 0.97 -1.65 -0.02", "Se 2.80 -2.67 1.31", "Se 0.92 -3.79 -1.37", "Pt 2.70 1.56 -0.06", "Se 4.53 0.51 1.31", "Se 2.69 -0.54 -1.35", "Pt 0.91 4.76 -0.04", "Se 2.70 3.67 1.31", "Se 0.88 2.60 -1.35", "Pt 4.58 -1.60 -0.04", "Se 4.59 2.65 -1.29", "Se -4.66 -2.69 1.34", "Pt -4.58 1.61 0.02", "Se -2.65 0.52 1.40", "Se -4.52 -0.52 -1.29", "Pt -0.89 -4.77 0.02", "Pt -2.74 -1.58 0.09", "Se -0.87 -2.56 1.40", "Se -2.71 -3.66 -1.29"]}, "run_times": ["relaxation with r²SCAN+rVV10 in our DFT code (3 atoms): 9 s on 8 vCPUs (AMD EPYC).", "starting structures, relaxed by the learned potential PET-MAD-S 1.6 (46 atoms): 24 s on 4 vCPUs (AMD EPYC).", "r²SCAN+rVV10 relaxations in our DFT code, with searches for lower electronic states, 27 runs (46 to 47 atoms): 107 to 444 s each on 16 vCPUs (AMD EPYC).", "a search for resting places and paths, by the learned potential PET-MAD-S 1.6 (47 atoms): 926 s on 8 vCPUs (AMD EPYC).", "r²SCAN+rVV10 climbing elastic band in our DFT code, with a search for lower electronic states at its top, 9 runs (47 atoms): 1,030 to 2,825 s each on 16 vCPUs (AMD EPYC).", "single points in our DFT code, with searches for lower electronic states, by r²SCAN+rVV10, rev-vdW-DF2, RPBE, 4 runs (1 to 47 atoms): 377 to 1,430 s each on 16 vCPUs (AMD EPYC).", "HSE06+rVV10 single point in our DFT code, started from r²SCAN+rVV10's, with searches for lower electronic states, 4 runs (1 to 47 atoms): 28 to 90 s each on one H200.", "single points in our DFT code, with searches for lower electronic states, by r²SCAN+rVV10 (46 atoms): 170 s on 16 vCPUs (AMD EPYC).", "r²SCAN+rVV10 relaxation of the solid metal in our DFT code (1 atoms): 24 s on 8 vCPUs (AMD EPYC)."]}